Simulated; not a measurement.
{"formula": "WS2", "space_group": "R3m", "property": "spontaneous polarisation and its reversal", "method": {"name": "r²SCAN+rVV10, with a search for a non-polar structure from which the Berry phase could be followed, at 0 K", "program": "The DFT code, with our own scripts for that search"}, "notes": ["The reference was relaxed with its symmetry held, and is given with its own axes, origin and order of sites.", "The values leave out spin–orbit coupling.", "The remaining notes are on the crystal's structure and ground state.", "The gap in r²SCAN+rVV10 is typically 20 to 30% too narrow, by our tests.", "With spin–orbit coupling a gap in r²SCAN+rVV10 is usually too narrow, so it needn't be nearer the real one than the gap without."], "caution": "Some of these results are doubtful; see the notes after them.", "structure": {"cell": {"a": 3.172, "c": 18.713}, "sites": [["W", "3a", 0, 0, 0], ["S", "3a", 0, 0, 0.2499], ["S", "3a", 0, 0, 0.4168]], "relaxed_in": "r²SCAN+rVV10", "starting_structure": "a measured one from the Crystallography Open Database"}, "values": {"spontaneous_polarisation_μC_per_cm2": null, "switching_barrier_upper_bound_meV_per_atom": null, "polar_well_depth_upper_bound_meV_per_atom": null, "ideal_switching_field_upper_bound_MV_per_cm": null, "reference_energy_above_the_crystal_meV_per_atom": 312, "reference_structure": {"space_group": "R-3m", "cell": {"a": 3.204, "c": 18.282}, "sites": [["W", "3a", 0, 0, 0], ["S", "6c", 0, 0, 0.2481]]}}, "ground_state": {"method": "r²SCAN+rVV10", "program": "dft", "energy_above_hull_meV_per_atom": 0, "magnetic_order": "none"}, "notes_on_the_results": {"notes": ["No polarisation or barrier is given. The reference is a non-polar structure halfway to the reversed crystal, but it has no gap, or one under 0.15 eV, in r²SCAN+rVV10 (whose gaps are usually too narrow). Routes that move the atoms far, as a large turn of a group does, or that shear the cell much, as sliding layers do, aren't tried.", "The reference lies so high that it says little of how firmly the crystal is polar, and no depth is given for the polar well."], "on_the_method": {"known_error": "In our tests on eight crystals a second program repeated the reference's energy within about 4 meV per atom, but those references all had sound paths to their crystals, and lay less than 200 meV per atom above them."}}, "run_times": {"this_property": ["r²SCAN+rVV10 relaxation (3 atoms, 192 k-points, 20 steps): 47 s on 4 vCPUs (AMD EPYC).", "r²SCAN+rVV10 relaxation, 2 runs (3 atoms): 18 s (720 k-points, 9 steps) and 51 s (4,410 k-points, 6 steps) on 16 vCPUs.", "Together these used 22 vCPU-minutes."]}}